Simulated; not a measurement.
{"formula": "La4NS3", "space_group": "I4/mmm", "property": "optical response and colour of a metal", "method": {"name": "r²SCAN", "program": "dft", "known_error": "In our tests on 21 metals, its reflectance near 633 nm missed the measured one by 4 percentage points in the median, but by 19 to 28 in copper, TiN and AuAl₂, and in an earlier test by 38 in VN."}, "notes": ["The spectrum is that of independent particles, without local fields or spin–orbit coupling. The free electrons' damping isn't calculated, but taken as 0.1 eV. The transitions between bands are smeared by 0.1 eV, and their lifetimes, which would smooth peaks and dips, are left out.", "A reflectance is a flat surface's at normal incidence, and the colour is that of its mirror reflection in daylight. They and ε are means over polarisations. The film is free-standing and has that mean ε, and the sunlight is AM1.5G. The sphere is far smaller than the wavelength, and a value for a range is a mean over photon energy. The dip is the lowest clear local minimum from 390 to 750 nm, and its place is only rough.", "r²SCAN misplaces the f levels of La, so the transitions from or to them are unreliable.", "The lowest plasmon is taken as the first energy at which ε₁ rises through zero with an ε₂ under 2, or under 5 if that zero is sharp. The strongest peak of energy loss can lie far higher."], "structure": {"cell": {"a": 5.792, "c": 11.436}, "sites": [["La", "4c", 0, 0.5, 0], ["La", "4e", 0, 0, 0.2212], ["N", "2a", 0, 0, 0], ["S", "2b", 0, 0, 0.5], ["S", "4d", 0, 0.5, 0.25]], "relaxed_in": "r²SCAN", "starting_structure": "a calculated one from the Open Quantum Materials Database"}, "values": {"unscreened_plasma_energy_of_free_electrons_eV": 4.82, "least_unscreened_plasma_energy_over_polarisations_eV": 4.34, "polarisation_of_plasmon_and_onset": "across c", "lowest_plasmon_eV": 2.0, "interband_onset_eV": null, "width_of_clear_window_above_plasmon_eV": 0.01, "reflectance_percent": {"450 nm": 18, "550 nm": 8, "633 nm": 27, "650 nm": 37}, "permittivity_at_633_nm": {"ε1": -0.47, "ε2": 1.3}, "dip_in_reflectance": {"wavelength_nm": 560, "reflectance_percent": 7}, "interband_ε2": {"0.5 eV": 14, "0.75 eV": 3.5, "1 eV": 1.8, "1.25 eV": 1.4, "1.5 eV": 0.88, "2 eV": 1.1, "3 eV": 3.1, "5 eV": 4.7}, "plasmonic_quality_−ε1/ε2_at_633_nm": 0.35, "colour_CIELAB": {"L*": 40, "a*": 27, "b*": -14, "C*": 30}, "sunlight_absorbed_by_an_opaque_piece_percent": 45, "daylight_through_a_10_nm_film_percent": 84, "width_of_hyperbolic_range_eV": 0.0, "absorption_of_a_small_sphere_in_water_um2_per_um3": {"400 to 700 nm": 20, "700 to 1350 nm": 32}, "mean_interband_ε2_from_800_to_2500_nm": 3.0}, "ground_state": {"method": "r²SCAN", "program": "dft", "energy_above_hull_meV_per_atom": 79, "magnetic_order": "none"}, "notes_on_the_results": {"notes": ["The free electrons' plasma energy is 4.82 eV (5.0 across c and 4.3 along c). The plasmon is given for light polarised across c, where the crystal conducts best. With the transitions between bands, the lowest plasmon lies at 2.00 eV, where that polarisation's ε₁ rises through zero and ε₂, with the free electrons' part, is 1.3. By axis, the lowest plasmons are: 2.00 eV across c and 2.05 eV along c.", "Up to 8 eV, the mean ε₂ of the transitions between bands has local peaks of 3.5 at 2.8 eV and 8.7 at 7.0 eV. For light polarised across c, the ε₂ of the transitions between bands is already over 1 at 0.3 eV, the lowest energy that is looked at, so no onset is given. But it falls under 1 higher up. Counting only energies below 5 eV, it stays there longest from 1.36 eV, and that stretch ends at 2.01 eV. It stays under 1 from the plasmon up to 2.01 eV, which is a clear window of 0.01 eV, less than the transitions are smeared by.", "At 633 nm, depending on the polarisation, it reflects 25% across c and 33% along c, a contrast of 8 points.", "Between 0.5 and 5 eV, a small sphere of it in water absorbs with its most prominent peak at 1.68 eV, where its cross-section for each volume is 140 μm² per μm³ and ε is −3.4 + 1.2i for the polarisation that absorbs most. The sphere's plasmon needs ε₁ near −3.5 and a small ε₂.", "From 6.86 eV to 7.23 eV, ε₁ is negative for one polarisation and positive for another, and that is the widest of several such stretches. But to count as hyperbolic it has to be larger in size than ε₂ in both, and no such range is 0.05 eV wide. Within that stretch it comes nearest at 7.11 eV, where ε is 0.82 + 8.5i across c and −0.74 + 8.4i along c."]}, "run_times": {"this_property": ["r²SCAN single point with independent-particle optics (8 atoms, 392 k-points, 196-point k-mesh for the optics, 138 bands, k·p interpolation between the k-points): 55 s on 4 vCPUs (Intel Xeon)."]}}